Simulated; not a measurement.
{"formula": "Sc3Zn2Al3", "space_group": "Cmcm", "property": "Bader charges", "method": {"name": "r²SCAN, with Bader's analysis of the density", "program": "our DFT code", "known_error": "In our tests on over 100 crystals, our DFT code's and VASP's mean charges of an element differed by 0.01 e in the median, and by about 0.3 e at most, in perchlorates, where our DFT code's match a calculation with all the electrons."}, "notes": ["Sites are numbered by element in the order of the structure's list, and are given only where an element's atoms differ by 0.05 e or more.", "A Bader charge is not an oxidation state: in a salt it's usually smaller, and in an alloy it also counts how the atoms share the space.", "Our own script averages the atoms' charges, and gives any maximum of the density on a bond between two like atoms of a non-metal or metalloid to those atoms.", "Electrons between the atoms, as in an electride, count as an atom's unless the density has a maximum there."], "caution": "The crystal's structure or ground state is in some doubt; see the notes after the results.", "structure": {"cell": {"a": 4.227, "b": 10.1, "c": 13.974}, "sites": [["Sc", "4c", 0, 0.1527, 0.25], ["Sc", "8f", 0, 0.418, 0.1113], ["Zn", "8f", 0, 0.2889, 0.6053], ["Al", "4c", 0, 0.8638, 0.25], ["Al", "8f", 0, 0.1163, 0.0412]], "relaxed_in": "r²SCAN", "starting_structure": "a calculated one from the Alexandria database"}, "values": {"mean_charges_e": {"Sc": 1.45, "Zn": -1.86, "Al": -0.21}, "charges_of_unlike_sites_e": {"Al1": -0.79, "Al2": 0.08}, "mean_basin_volumes_Å3": {"Sc": 12.8, "Zn": 25.5, "Al": 20.0}}, "ground_state": {"method": "r²SCAN", "program": "our DFT code", "energy_above_hull_meV_per_atom": 47, "magnetic_order": "ferromagnetic", "kind_of_order_is_decided_in_this_method": false}, "notes_on_the_results": {"notes": ["The remaining notes are on the crystal's structure and ground state.", "The magnetic order is undecided, since a rougher run with opposed spins, which are slight within the atomic spheres, ended near or below parallel spins and wasn't followed up. DFT often gives a metal weak moments that the real one lacks, so this one's may not be real."]}, "run_times": {"this_property": ["Our DFT code, r²SCAN single point with Bader charges (16 atoms, 324 k-points, spin-polarised): 53 s on 16 vCPUs (AMD EPYC)."]}}